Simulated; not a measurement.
{"film": "amorphous In–Ga oxide (In:Ga = 1:5)", "defect": "none", "method": "Plane-wave PAW DFT in VASP 6.6.1, with the potentials In_d, Ga_d_GW, Zn, O and H, at 450 eV, in a periodic amorphous cell of about 72 metal atoms, made self-consistent at the one k-point (¼, ¼, ¼). Each run begins with a rough one in PBEsol, which in a charged cell gives a BRMIX warning, as it starts from neutral atoms. Every run is a single point at a structure that r²SCAN relaxed in our DFT code, in a cell that a learned potential had quenched. The O K edge is the absorption of X-rays by one O's 1s electron, in the dipole approximation, as the mean of three polarisations. The cell is made self-consistent, without spin, with a whole 1s electron or half of one taken from that O and from the cell, in the meta-GGA r²SCAN or LAK. With that density held, the empty levels are found at four special k-points. A line's energy is its level, plus the cost in total energy of the whole hole in the same functional, plus one constant for each method, which puts crystalline ZnO's highest peak at 537.6 eV, the median of seven published spectra, which span 1.1 eV. Lines are Gaussians, 1 eV wide at half height, and there are no vibrations or excitations of a second electron. Everything is for 528 to 548 eV. The edge is where the cross-section first reaches 0.25 Mb, the mean energy is weighted by it, and a peak is a maximum that stands out by 3% of the highest. An initial-state shift is the depth of r²SCAN's 1s level with no hole, less the mean in the perfect cell. The O were drawn at random. In, Ga and Zn count as bonded to O within 2.65, 2.35 and 2.5 Å, and to H within 2.45, 2.2 and 2.25, and H to O within 1.3.", "film's_making": "The film is modelled by 8 cubic, periodic and stoichiometric cells of 180 atoms, with no surface and no hydrogen of their own. A learned potential cooled each from a melt, at 10 K/ps from 1,900 to 700 K, at no pressure. r²SCAN relaxed the cells to zero pressure, though a cube keeps a shear stress of about 1 GPa, and aged them: it put a vacancy (neutral, and +2) or a proton at each O, or a hydride beside each metal atom, relaxed, undid that and relaxed again, and kept any form that was over 0.04 eV lower with no O–O or metal–metal bond. A wider search can still find lower ones. A sputtered or ALD film isn't made so, and its structure may differ.", "known_errors": "At three sites in r²SCAN with a whole hole, a 3×3×3 mesh in place of the four k-points changed the cross-section by 1% on average, and moved the edge and peaks by at most 0.1 eV, though a faint peak can come or go. No larger cell was tried, and no second code has repeated a spectrum.", "lab_check": "Six measured peaks of crystalline β-Ga₂O₃, In₂O₃ and Mg(OH)₂ were compared with our nearest ones. On the scale that we had fixed beforehand, from the highest peaks of ZnO and MgO, r²SCAN's with a whole hole were 1.0 eV off on average, or 30% of the peaks' spacing, which misses our bar of 15%. That matched different peaks of MgO, so after seeing the spectra we set the scale here on ZnO alone. On it the miss is 0.5 eV (15%) with a whole hole in either functional, which is no fresh test. Half a hole does as well on the oxides, but gives no separate first peak in the hydroxide. The heights weren't checked, and we found no measured spectrum of a film like these or of a defect.", "series": "O K edges: perfect cells of amorphous In–Ga oxide (In:Ga = 1:5)", "cell": {"name": "cell 1", "atoms": "In12 Ga60 O108", "side_Å": 12.97, "film's_density_g/cm³": 5.5}, "atoms": [{"O": "atom 177", "neighbours_(and_how_many_O_each_metal_has)": "Ga at 1.85 Å (4 O), Ga at 1.92 Å (5 O), Ga at 1.98 Å (5 O)", "initial-state_shift_in_r²SCAN_eV": -0.16, "cross-section_in_Mb_at_every_0.5_eV_from_528_eV": {"r²SCAN, whole hole": "0.00 0.00 0.00 0.00 0.00 0.00 0.01 0.03 0.11 0.27 0.53 0.93 1.16 1.12 0.93 0.69 0.62 0.63 0.71 0.76 0.78 0.81 0.75 0.63 0.53 0.50 0.47 0.45 0.53 0.62 0.63 0.55 0.45 0.43 0.41 0.40 0.38 0.37 0.36 0.35 0.35"}, "peaks_in_eV_(and_Mb)": {"r²SCAN, whole hole": "534.1 (1.17), 538.5 (0.81), 542.8 (0.64)", "r²SCAN, half a hole": "534.5 (1.12), 538.6 (1.02), 542.9 (0.82)", "LAK, whole hole": "534.2 (1.10), 538.6 (0.78), 542.7 (0.62)"}, "edge_eV": {"r²SCAN, whole hole": 532.46, "r²SCAN, half a hole": 532.54, "LAK, whole hole": 532.36}, "mean_energy_eV": {"r²SCAN, whole hole": 538.99, "r²SCAN, half a hole": 539.37, "LAK, whole hole": 538.96}}, {"O": "atom 103", "neighbours_(and_how_many_O_each_metal_has)": "Ga at 1.81 Å (4 O), Ga at 2.03 Å (6 O), In at 2.20 Å (5 O)", "initial-state_shift_in_r²SCAN_eV": 0.01, "cross-section_in_Mb_at_every_0.5_eV_from_528_eV": {"r²SCAN, whole hole": "0.00 0.00 0.00 0.00 0.00 0.00 0.03 0.11 0.27 0.47 0.62 0.76 0.86 1.07 1.25 1.10 0.73 0.50 0.49 0.55 0.58 0.67 0.79 0.75 0.66 0.66 0.66 0.56 0.44 0.44 0.55 0.58 0.50 0.41 0.34 0.31 0.29 0.27 0.28 0.31 0.28"}, "peaks_in_eV_(and_Mb)": {"r²SCAN, whole hole": "535.0 (1.25), 539.1 (0.79), 543.3 (0.58)", "r²SCAN, half a hole": "535.2 (1.32), 539.2 (0.92), 543.2 (0.71)", "LAK, whole hole": "535.0 (1.19), 539.1 (0.76), 543.3 (0.59), 547.3 (0.30)"}, "edge_eV": {"r²SCAN, whole hole": 531.94, "r²SCAN, half a hole": 532.13, "LAK, whole hole": 531.83}, "mean_energy_eV": {"r²SCAN, whole hole": 538.66, "r²SCAN, half a hole": 539.04, "LAK, whole hole": 538.67}}, {"O": "atom 173", "neighbours_(and_how_many_O_each_metal_has)": "Ga at 1.81 Å (4 O), Ga at 1.85 Å (4 O), Ga at 1.97 Å (5 O)", "initial-state_shift_in_r²SCAN_eV": 0.19, "cross-section_in_Mb_at_every_0.5_eV_from_528_eV": {"r²SCAN, whole hole": "0.00 0.00 0.00 0.00 0.00 0.00 0.00 0.01 0.06 0.13 0.24 0.40 0.65 1.06 1.26 1.17 1.10 1.09 1.11 1.03 0.84 0.71 0.64 0.59 0.55 0.51 0.47 0.40 0.36 0.39 0.38 0.33 0.33 0.37 0.40 0.39 0.36 0.33 0.31 0.31 0.34"}, "peaks_in_eV_(and_Mb)": {"r²SCAN, whole hole": "535.0 (1.26), 545.1 (0.40)", "r²SCAN, half a hole": "537.0 (1.27), 544.8 (0.49)", "LAK, whole hole": "535.0 (1.26), 545.0 (0.39)"}, "edge_eV": {"r²SCAN, whole hole": 533.03, "r²SCAN, half a hole": 533.41, "LAK, whole hole": 532.98}, "mean_energy_eV": {"r²SCAN, whole hole": 538.79, "r²SCAN, half a hole": 539.3, "LAK, whole hole": 538.71}}, {"O": "atom 125", "neighbours_(and_how_many_O_each_metal_has)": "Ga at 1.84 Å (4 O), Ga at 1.88 Å (5 O), Ga at 2.07 Å (5 O)", "initial-state_shift_in_r²SCAN_eV": -0.56, "cross-section_in_Mb_at_every_0.5_eV_from_528_eV": {"r²SCAN, whole hole": "0.00 0.00 0.00 0.00 0.00 0.00 0.01 0.04 0.09 0.20 0.40 0.75 1.11 1.16 0.94 0.86 0.99 0.99 0.79 0.63 0.59 0.57 0.57 0.71 0.76 0.64 0.50 0.43 0.46 0.46 0.42 0.39 0.40 0.45 0.47 0.45 0.41 0.38 0.36 0.34 0.36"}, "peaks_in_eV_(and_Mb)": {"r²SCAN, whole hole": "534.3 (1.19), 536.2 (1.03), 539.8 (0.77), 544.9 (0.47)", "r²SCAN, half a hole": "534.6 (0.97), 536.2 (1.23), 539.9 (0.88), 545.0 (0.54)", "LAK, whole hole": "534.2 (1.14), 536.2 (1.01), 539.9 (0.73), 542.4 (0.46), 544.8 (0.45)"}, "edge_eV": {"r²SCAN, whole hole": 532.66, "r²SCAN, half a hole": 532.75, "LAK, whole hole": 532.58}, "mean_energy_eV": {"r²SCAN, whole hole": 538.93, "r²SCAN, half a hole": 539.35, "LAK, whole hole": 538.91}}, {"O": "atom 114", "neighbours_(and_how_many_O_each_metal_has)": "Ga at 1.84 Å (4 O), Ga at 1.90 Å (5 O), Ga at 1.98 Å (6 O)", "initial-state_shift_in_r²SCAN_eV": -0.2, "cross-section_in_Mb_at_every_0.5_eV_from_528_eV": {"r²SCAN, whole hole": "0.00 0.00 0.00 0.00 0.00 0.00 0.01 0.05 0.14 0.29 0.51 0.78 0.94 0.93 0.94 0.93 0.75 0.55 0.49 0.53 0.63 0.72 0.76 0.79 0.76 0.71 0.73 0.81 0.79 0.68 0.59 0.54 0.48 0.42 0.37 0.36 0.35 0.31 0.30 0.30 0.31"}, "peaks_in_eV_(and_Mb)": {"r²SCAN, whole hole": "535.2 (0.96), 539.6 (0.79), 541.7 (0.81)", "r²SCAN, half a hole": "535.2 (1.05), 539.5 (0.86), 541.8 (1.08)", "LAK, whole hole": "535.3 (0.94), 539.7 (0.75), 541.7 (0.78)"}, "edge_eV": {"r²SCAN, whole hole": 532.38, "r²SCAN, half a hole": 532.61, "LAK, whole hole": 532.25}, "mean_energy_eV": {"r²SCAN, whole hole": 539.14, "r²SCAN, half a hole": 539.6, "LAK, whole hole": 539.12}}, {"O": "atom 74", "neighbours_(and_how_many_O_each_metal_has)": "Ga at 1.89 Å (4 O), Ga at 1.89 Å (4 O), Ga at 1.91 Å (5 O)", "initial-state_shift_in_r²SCAN_eV": 0.21, "cross-section_in_Mb_at_every_0.5_eV_from_528_eV": {"r²SCAN, whole hole": "0.00 0.00 0.00 0.00 0.00 0.00 0.00 0.01 0.03 0.10 0.24 0.54 1.04 1.27 1.12 0.93 0.86 0.95 0.92 0.71 0.66 0.85 0.92 0.80 0.76 0.76 0.64 0.49 0.39 0.34 0.32 0.34 0.35 0.38 0.39 0.37 0.36 0.36 0.35 0.35 0.32"}, "peaks_in_eV_(and_Mb)": {"r²SCAN, whole hole": "534.5 (1.27), 536.7 (0.97), 538.8 (0.92), 544.9 (0.39)", "r²SCAN, half a hole": "535.1 (1.02), 536.6 (1.21), 538.9 (1.09), 544.3 (0.50)", "LAK, whole hole": "534.4 (1.25), 536.5 (0.96), 538.8 (0.87), 544.9 (0.38)"}, "edge_eV": {"r²SCAN, whole hole": 533.02, "r²SCAN, half a hole": 533.17, "LAK, whole hole": 532.97}, "mean_energy_eV": {"r²SCAN, whole hole": 538.9, "r²SCAN, half a hole": 539.4, "LAK, whole hole": 538.86}}, {"O": "atom 163", "neighbours_(and_how_many_O_each_metal_has)": "Ga at 1.80 Å (4 O), Ga at 1.85 Å (5 O), Ga at 1.93 Å (5 O)", "initial-state_shift_in_r²SCAN_eV": -0.35, "cross-section_in_Mb_at_every_0.5_eV_from_528_eV": {"r²SCAN, whole hole": "0.00 0.00 0.00 0.00 0.00 0.00 0.00 0.01 0.04 0.10 0.21 0.41 0.71 1.04 1.17 0.96 0.78 0.80 0.90 0.90 0.85 0.91 0.84 0.69 0.59 0.55 0.53 0.50 0.51 0.51 0.46 0.42 0.40 0.37 0.36 0.37 0.39 0.42 0.44 0.44 0.44"}, "peaks_in_eV_(and_Mb)": {"r²SCAN, whole hole": "534.9 (1.18), 537.2 (0.92), 538.5 (0.91)", "r²SCAN, half a hole": "535.0 (0.93), 538.5 (1.12), 542.2 (0.69)", "LAK, whole hole": "534.9 (1.14), 537.2 (0.90), 538.4 (0.88)"}, "edge_eV": {"r²SCAN, whole hole": 533.11, "r²SCAN, half a hole": 533.39, "LAK, whole hole": 533.07}, "mean_energy_eV": {"r²SCAN, whole hole": 539.28, "r²SCAN, half a hole": 539.75, "LAK, whole hole": 539.29}}, {"O": "atom 85", "neighbours_(and_how_many_O_each_metal_has)": "Ga at 1.83 Å (4 O), Ga at 1.85 Å (4 O), Ga at 1.98 Å (5 O)", "initial-state_shift_in_r²SCAN_eV": 0.75, "cross-section_in_Mb_at_every_0.5_eV_from_528_eV": {"r²SCAN, whole hole": "0.00 0.00 0.00 0.00 0.00 0.00 0.00 0.01 0.04 0.11 0.29 0.72 1.19 1.34 1.29 1.13 1.02 0.84 0.67 0.63 0.57 0.53 0.54 0.57 0.56 0.52 0.52 0.51 0.46 0.47 0.48 0.47 0.46 0.45 0.43 0.41 0.38 0.31 0.27 0.28 0.31"}, "peaks_in_eV_(and_Mb)": {"r²SCAN, whole hole": "534.6 (1.34), 539.6 (0.58)", "r²SCAN, half a hole": "536.2 (1.28)", "LAK, whole hole": "534.3 (1.23)"}, "edge_eV": {"r²SCAN, whole hole": 532.93, "r²SCAN, half a hole": 533.0, "LAK, whole hole": 532.84}, "mean_energy_eV": {"r²SCAN, whole hole": 538.78, "r²SCAN, half a hole": 539.23, "LAK, whole hole": 538.73}}], "mean_spectrum_of_those_atoms": {"cross-section_in_Mb_at_every_0.5_eV_from_528_eV": {"r²SCAN, whole hole": "0.00 0.00 0.00 0.00 0.00 0.00 0.01 0.03 0.10 0.21 0.38 0.66 0.96 1.12 1.11 0.97 0.86 0.80 0.76 0.72 0.69 0.72 0.73 0.69 0.65 0.61 0.57 0.52 0.49 0.49 0.48 0.45 0.42 0.41 0.40 0.38 0.36 0.34 0.33 0.33 0.34", "r²SCAN, half a hole": "0.00 0.00 0.00 0.00 0.00 0.00 0.02 0.04 0.10 0.18 0.32 0.51 0.74 0.94 1.04 1.03 0.99 0.97 0.91 0.84 0.85 0.89 0.89 0.86 0.81 0.76 0.72 0.68 0.66 0.65 0.63 0.58 0.54 0.51 0.48 0.46 0.43 0.40 0.39 0.39 0.40", "LAK, whole hole": "0.00 0.00 0.00 0.00 0.00 0.00 0.01 0.05 0.12 0.23 0.40 0.68 0.94 1.08 1.07 0.95 0.85 0.78 0.73 0.68 0.65 0.68 0.69 0.65 0.61 0.57 0.54 0.50 0.48 0.48 0.48 0.46 0.42 0.40 0.39 0.37 0.36 0.34 0.33 0.33 0.33"}, "peaks_in_eV_(and_Mb)": {"r²SCAN, whole hole": "534.7 (1.14), 538.8 (0.73)", "r²SCAN, half a hole": "535.1 (1.05), 538.8 (0.90)", "LAK, whole hole": "534.7 (1.10), 538.8 (0.69)"}, "edge_eV": {"r²SCAN, whole hole": 532.64, "r²SCAN, half a hole": 532.78, "LAK, whole hole": 532.58}, "mean_energy_eV": {"r²SCAN, whole hole": 538.94, "r²SCAN, half a hole": 539.38, "LAK, whole hole": 538.91}}, "run_times": ["r²SCAN ground state, with core levels and field gradients, in VASP (180 atoms): 590 s on 16 vCPUs (Intel Xeon).", "r²SCAN single point with a core hole, and its absorption at that density, in VASP, 8 runs (180 atoms): 1,946 to 3,078 s each on 16 vCPUs (AMD EPYC, Intel Xeon).", "r²SCAN single point with half a core hole, and its absorption at that density, in VASP, 8 runs (180 atoms): 2,552 to 5,696 s each on 16 vCPUs (AMD EPYC, Intel Xeon).", "LAK single point with a core hole, and its absorption at that density, in VASP, 8 runs (180 atoms): 2,057 to 3,684 s each on 16 vCPUs (AMD EPYC, Intel Xeon).", "LAK ground state, with core levels and field gradients, in VASP (180 atoms): 637 s on 16 vCPUs (AMD EPYC)."]}